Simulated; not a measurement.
{"property": "hyperfine couplings of a paramagnetic defect, as ESR and ENDOR would see them", "host": "zinc-blende GaP", "formula": "GaP", "defect": "Pd on a site of Ga", "symbol": "Pd_Ga", "charge": -2, "spin_S": "1/2", "method": "Every coupling is calculated by DFT, and not measured, in the plane-wave PAW program VASP 6.6.1 (a patched build), with the tensors as in Szász, Hornos, Marsman and Gali (Phys. Rev. B 88, 075202). Each is under its method's name: the screened hybrid HSE06; DD-PBE0, an unscreened hybrid with a share of 1/ε∞ = 0.107 of exact exchange (with ε∞ from r²SCAN in our DFT code); the meta-GGA r²SCAN; or the GGA PBEsol. With less exact exchange a trapped carrier tends to spread further. The cell has 216 sites, on r²SCAN's lattice from our DFT code, with one mean-value k-point, a cutoff of 400 eV and the PAW files Ga_GW, P_GW and Pd_sv_GW. The starting structure and the spin came from an earlier search over sites, shapes and spins, in r²SCAN and HSE06 in our DFT code. HSE06 relaxed it at that spin, aiming at forces under 0.05 eV/Å. Each method was then made self-consistent at that one structure and spin, from HSE06's orbitals. To show the one k-point's error, which is probably smaller in the hybrids, PBEsol was also run on a 2×2×2 Monkhorst–Pack mesh. The contact term includes VASP's perturbative term for the core's polarisation at Pd, which VASP finds with a GGA's potential in every method. It leaves out the frozen core's polarisation at Ga and P. No quadrupole coupling is given for Pd and Ga, as the field gradient there depends too much on the PAW file or on spin–orbit coupling. The calculation is scalar-relativistic, with no spin–orbit coupling, and so has no g shift and no orbital term. It has no vibrations either. Nuclear spins, moments and abundances are from EasySpin's table, after Stone (IAEA INDC(NDS)-0658 and 0650).", "lab_check": "For transition-metal guests' own nuclei, the method missed its check against 28 measured couplings: HSE06's median error in a coupling's size was 39%, with 8 within 30%. DD-PBE0's was 39%, r²SCAN's 51% and PBEsol's 48%. Even the 16 d³ and d⁵ ions of V to Fe, which have little orbital moment, were all too small in size in HSE06, by 30 to 57%. The 5 d⁷ and d⁸ ions of Co, Ni and Cu, whose orbital term is left out, were all too large, by 15 to 216%. For nuclei other than transition-metal guests' own, the method passed its check against 73 measured couplings of 45 centres: HSE06's median error in a coupling's size was 7%, with 65 within 30%. DD-PBE0's was 7%, r²SCAN's 10% and PBEsol's 19%. HSE06's median error in 16 measured quadrupole couplings' sizes was 8%, and 58 of 71 centres had the point group of their source's model. Signs weren't checked, and many of the measured values were read from abstracts or from others' tables. Another 8 measured centres have no finished calculation.", "known_error": "In tests in HSE06 on a few centres, the largest coupling of the atom with the most spin changed by up to 7% in a cell twice as large (5 centres, in SiC, AlN, Si₃N₄ and HfO₂), by up to 3% with a higher cutoff and finer grids (9 centres), and by under 1% when relaxed further (10). In the first two of those tests, weaker couplings changed by up to 11% and 6%. All of those were at the Γ point. For five more centres in smaller cells of InGaZnO₄, In₂O₃ and ZnO, three of them at a mean-value point, the higher cutoff and finer grids changed none by over 4%. In narrower gaps the spin reaches further, and the errors are larger: for Se⁺ in Si, in PBEsol, 512 sites on a mesh changed the nearest Si's coupling by about 20%, and a weaker one by over a factor of two. Each PAW file was tested on a few small radicals or free ions, against all-electron X2C in PySCF in the same functional, with the coupling's operator by our own code. Each isotope below has VASP's error in a for the worst test with s-like spin, and for the worst with pure p or d spin, whose a comes from polarisation alone, where there was such a test. Those errors are percentages of the all-electron HSE06 value, and a positive one lies on the side away from zero. With p or d spin, much of r²SCAN's and PBEsol's difference from HSE06 in a is this error in the core's treatment, so b and the atoms' spins compare the functionals more fairly. The field gradients weren't tested in that way. Quadrupole couplings of B, Zn, Ga, Ge and In may be somewhat off. Searching 47 defects again, with three times the random moves, found a state that was over 0.1 eV lower at 5 of their 154 stable charges (3%), all in oxides.", "definitions": "Couplings are for H = S·A·I, with the state's whole spin S, and include the sign of the isotope's magnetic moment. The isotropic part a is the contact term. The axial part b is half of the dipolar principal value of largest size, so an axial tensor has a + 2b along its axis and a − b across it. At g = 2, 28.0 MHz splits a line by 1 mT. Vzz is the electric field gradient's principal value of largest size, and η is |Vxx − Vyy|/|Vzz|. In the methods other than HSE06, b and Vzz are from the principal values whose axes lie nearest to HSE06's. An atom's spin is the net spin, in electrons, of all the space that is nearer to it than to any other atom, so a vacancy's is shared among its neighbours. The parts by angular momentum are those within its PAW sphere, which misses much of a diffuse orbital and can take in some of a neighbour's. Places are in Å from the defect's middle. They and the axes are in the Cartesian frame of the primitive cell below. A small v is a vacancy.", "notes": ["Spin lies in the d shell of Pd. Except in high-spin d⁵ and octahedral d³, the missing orbital term can change its couplings by up to a factor of three, or even their sign."], "structure_in_HSE06": {"in_words": "One Pd lies on a 4-fold site of Ga, with 4 P at 2.33 to 2.36 Å.", "atoms_as_element_x_y_z_spin": ["Pd 0.00 0.00 0.00 0.44", "P -1.31 -1.37 1.35 0.19", "P 1.26 -1.47 -1.31 0.06", "P 1.27 1.32 1.46 0.06", "P -1.44 1.32 -1.33 0.01"]}, "spin_on_all_atoms_by_element": {"HSE06": {"Ga": 0.11, "P": 0.45, "Pd": 0.44}, "DD-PBE0": {"Ga": 0.13, "P": 0.49, "Pd": 0.39}, "r²SCAN": {"Ga": 0.11, "P": 0.5, "Pd": 0.39}, "PBEsol": {"Ga": 0.14, "P": 0.53, "Pd": 0.33}, "PBEsol on the mesh": {"Ga": 0.15, "P": 0.52, "Pd": 0.33}}, "isotopes": {"¹⁰⁵Pd": {"I": "5/2", "γ/2π_MHz/T": -1.959, "Q_barn": 0.66, "natural_abundance_percent": 22.33, "tests_on_radicals": {"with pure d spin": {"all_electron_a_in_HSE06_MHz": 134, "VASP's_error_percent": {"HSE06": 2, "r²SCAN": 11, "PBEsol": 0}}}}, "³¹P": {"I": "1/2", "γ/2π_MHz/T": 17.251, "natural_abundance_percent": 100.0, "tests_on_radicals": {"with s-like spin": {"all_electron_a_in_HSE06_MHz": 1159, "VASP's_error_percent": {"HSE06": 2, "r²SCAN": -4, "PBEsol": 3}}, "with pure p spin": {"all_electron_a_in_HSE06_MHz": 131, "VASP's_error_percent": {"HSE06": 14, "r²SCAN": -21, "PBEsol": 31}}, "VASP's_error_in_b_in_HSE06_percent": -1}}, "⁶⁹Ga": {"I": "3/2", "γ/2π_MHz/T": 10.248, "Q_barn": 0.171, "natural_abundance_percent": 60.108, "tests_on_radicals": {"with s-like spin": {"all_electron_a_in_HSE06_MHz": 1783, "VASP's_error_percent": {"HSE06": 1, "r²SCAN": -4, "PBEsol": 1}}, "with pure p spin": {"all_electron_a_in_HSE06_MHz": -310, "VASP's_error_percent": {"HSE06": 6, "r²SCAN": 39, "PBEsol": 2}}, "VASP's_error_in_b_in_HSE06_percent": 3}}}, "about_the_shells": "No symmetry was imposed on the runs. The approximate point group has those of the crystal's operations that keep the nearby atoms within 0.07 Å (0.2 Å in a flexible network, if its bonds match), and the main spins and their couplings within 15%, in HSE06 or on a mesh if one was run. Spins and tensors are averaged over it, since the supercell and its k-point often have less symmetry than the defect. Where they split like nuclei by more than that, the group found is too low. A shell is the nuclei of one element that lie about as far from the defect's middle and whose principal values match within about 5% of the largest, by symmetry or by chance. Its values are their mean, and its place, neighbours and axis are those of one of them. Only the defect's own atoms, those with the most spin and the most strongly coupled are given, and none that lies nearly as close to the defect's image in the next cell. The values are for one frozen structure, whose spin can be gathered on fewer atoms than ESR finds. A real centre that hops or tunnels between like distortions shows their average, and one on another of the host's sites may differ.", "approximate_point_group": "Cs", "shells": [{"nucleus": "¹⁰⁵Pd", "count": 1, "role": "the defect's own and the one with the most spin in HSE06", "place_Å": "0.00 0.00 0.00", "neighbours": "4 P at 2.33 to 2.36 Å", "spin_on_each_atom": {"HSE06": 0.439, "DD-PBE0": 0.385, "r²SCAN": 0.386, "PBEsol": 0.33, "PBEsol on the mesh": 0.33}, "spin_in_its_sphere_in_HSE06": {"p": 0.02, "d": 0.338}, "isotropic_a_MHz": {"HSE06": 34.4, "DD-PBE0": 23.5, "r²SCAN": 33.5, "PBEsol": 8.93, "PBEsol on the mesh": 9.73}, "core's_part_of_a_in_HSE06_MHz": 12.5, "axial_b_MHz": {"HSE06": -27.1, "DD-PBE0": -24.1, "r²SCAN": -23.9, "PBEsol": -20.8, "PBEsol on the mesh": -18.2}, "principal_values_in_HSE06_MHz": [76.2, 46.9, -19.8], "axis_of_b_in_HSE06": "0.60 0.56 -0.56"}, {"nucleus": "³¹P", "count": 1, "place_Å": "-1.31 -1.37 1.35", "from_the_nearest_atom_with_the_most_spin_Å": 2.33, "neighbours": "3 Ga at 2.32 to 2.34 Å and 1 Pd at 2.33 Å", "spin_on_each_atom": {"HSE06": 0.193, "DD-PBE0": 0.195, "r²SCAN": 0.206, "PBEsol": 0.185, "PBEsol on the mesh": 0.172}, "spin_in_its_sphere_in_HSE06": {"s": 0.021, "p": 0.092, "d": 0.001}, "isotropic_a_MHz": {"HSE06": 421, "DD-PBE0": 376, "r²SCAN": 412, "PBEsol": 335, "PBEsol on the mesh": 314}, "axial_b_MHz": {"HSE06": 57.4, "DD-PBE0": 59.7, "r²SCAN": 60.6, "PBEsol": 57.7, "PBEsol on the mesh": 52.3}, "principal_values_in_HSE06_MHz": [536, 365, 363], "axis_of_b_in_HSE06": "0.64 0.55 -0.55"}, {"nucleus": "³¹P", "count": 2, "place_Å": "1.26 -1.47 -1.31", "from_the_nearest_atom_with_the_most_spin_Å": 2.33, "neighbours": "3 Ga at 2.30 to 2.33 Å and 1 Pd at 2.33 Å", "spin_on_each_atom": {"HSE06": 0.06, "DD-PBE0": 0.065, "r²SCAN": 0.065, "PBEsol": 0.068, "PBEsol on the mesh": 0.07}, "spin_in_its_sphere_in_HSE06": {"s": 0.004, "p": 0.025, "d": 0.003}, "isotropic_a_MHz": {"HSE06": 75.2, "DD-PBE0": 68.0, "r²SCAN": 79.3, "PBEsol": 63.1, "PBEsol on the mesh": 67.6}, "axial_b_MHz": {"HSE06": 17.0, "DD-PBE0": 19.1, "r²SCAN": 18.5, "PBEsol": 20.4, "PBEsol on the mesh": 20.2}, "principal_values_in_HSE06_MHz": [109, 59.0, 57.3], "axis_of_b_in_HSE06": "0.74 -0.24 -0.63"}, {"nucleus": "⁶⁹Ga", "count": 2, "place_Å": "2.62 2.64 0.10", "from_the_nearest_atom_with_the_most_spin_Å": 3.72, "neighbours": "4 P at 2.33 to 2.38 Å", "spin_on_each_atom": {"HSE06": 0.022, "DD-PBE0": 0.022, "r²SCAN": 0.021, "PBEsol": 0.024, "PBEsol on the mesh": 0.023}, "spin_in_its_sphere_in_HSE06": {"s": 0.005, "p": 0.007, "d": 0.005}, "isotropic_a_MHz": {"HSE06": 84.6, "DD-PBE0": 85.3, "r²SCAN": 85.2, "PBEsol": 84.4, "PBEsol on the mesh": 84.6}, "axial_b_MHz": {"HSE06": 4.8, "DD-PBE0": 4.77, "r²SCAN": 5.04, "PBEsol": 4.63, "PBEsol on the mesh": 4.26}, "principal_values_in_HSE06_MHz": [94.2, 80.9, 78.7], "axis_of_b_in_HSE06": "-0.36 -0.41 0.84"}, {"nucleus": "⁶⁹Ga", "count": 1, "place_Å": "-0.11 2.67 -2.67", "from_the_nearest_atom_with_the_most_spin_Å": 3.77, "neighbours": "4 P at 2.31 to 2.38 Å", "spin_on_each_atom": {"HSE06": 0.013, "DD-PBE0": 0.013, "r²SCAN": 0.014, "PBEsol": 0.014, "PBEsol on the mesh": 0.012}, "spin_in_its_sphere_in_HSE06": {"s": 0.005, "p": 0.007, "d": 0.002}, "isotropic_a_MHz": {"HSE06": 76.9, "DD-PBE0": 75.9, "r²SCAN": 80.6, "PBEsol": 73.7, "PBEsol on the mesh": 64.3}, "axial_b_MHz": {"HSE06": 3.66, "DD-PBE0": 3.59, "r²SCAN": 3.99, "PBEsol": 3.5, "PBEsol on the mesh": 3.13}, "principal_values_in_HSE06_MHz": [84.2, 73.5, 72.9], "axis_of_b_in_HSE06": "0.76 0.46 -0.46"}, {"nucleus": "³¹P", "count": 4, "place_Å": "-4.12 -1.39 4.11", "from_the_nearest_atom_with_the_most_spin_Å": 5.98, "neighbours": "4 Ga at 2.36 to 2.39 Å", "spin_on_each_atom": {"HSE06": 0.02, "DD-PBE0": 0.022, "r²SCAN": 0.024, "PBEsol": 0.025, "PBEsol on the mesh": 0.023}, "spin_in_its_sphere_in_HSE06": {"s": 0.002, "p": 0.011}, "isotropic_a_MHz": {"HSE06": 45.7, "DD-PBE0": 45.8, "r²SCAN": 53.0, "PBEsol": 48.3, "PBEsol on the mesh": 52.4}, "axial_b_MHz": {"HSE06": 7.25, "DD-PBE0": 8.12, "r²SCAN": 8.23, "PBEsol": 9.1, "PBEsol on the mesh": 7.7}, "principal_values_in_HSE06_MHz": [60.2, 38.8, 38.1], "axis_of_b_in_HSE06": "0.64 0.44 -0.63"}, {"nucleus": "³¹P", "count": 1, "place_Å": "-1.41 -4.13 4.13", "from_the_nearest_atom_with_the_most_spin_Å": 6.01, "neighbours": "4 Ga at 2.35 to 2.38 Å", "spin_on_each_atom": {"HSE06": 0.011, "DD-PBE0": 0.012, "r²SCAN": 0.014, "PBEsol": 0.014, "PBEsol on the mesh": 0.013}, "spin_in_its_sphere_in_HSE06": {"s": 0.001, "p": 0.006}, "isotropic_a_MHz": {"HSE06": 28.0, "DD-PBE0": 26.5, "r²SCAN": 31.8, "PBEsol": 25.7, "PBEsol on the mesh": 21.4}, "axial_b_MHz": {"HSE06": 3.96, "DD-PBE0": 4.37, "r²SCAN": 4.71, "PBEsol": 4.82, "PBEsol on the mesh": 4.63}, "principal_values_in_HSE06_MHz": [35.9, 24.3, 23.8], "axis_of_b_in_HSE06": "-0.53 -0.60 0.60"}, {"nucleus": "⁶⁹Ga", "count": 1, "place_Å": "-0.07 -2.75 2.74", "from_the_nearest_atom_with_the_most_spin_Å": 3.88, "neighbours": "4 P at 2.32 to 2.38 Å", "spin_on_each_atom": {"HSE06": 0.005, "DD-PBE0": 0.006, "r²SCAN": 0.004, "PBEsol": 0.006, "PBEsol on the mesh": 0.005}, "spin_in_its_sphere_in_HSE06": {"s": -0.002, "p": -0.003, "d": 0.005}, "isotropic_a_MHz": {"HSE06": -25.9, "DD-PBE0": -22.9, "r²SCAN": -25.4, "PBEsol": -19.9, "PBEsol on the mesh": -19.5}, "axial_b_MHz": {"HSE06": -0.95, "DD-PBE0": -0.67, "r²SCAN": -0.99, "PBEsol": -0.32, "PBEsol on the mesh": -0.13}, "principal_values_in_HSE06_MHz": [-27.8, -25.6, -24.3], "axis_of_b_in_HSE06": "0.13 -0.70 0.70"}], "agreement_between_methods": {"about": "Each is against HSE06. The overlap is 1 − Σ|s − s′|/Σ(|s| + |s′|) over all atoms, and is 1 where their spins are the same. The counts and the mean are over the shells above that have a principal value of 5 MHz or more in HSE06, and the mean is of the changes' sizes, in the principal value whose axis lies nearest to that of HSE06's largest.", "DD-PBE0": {"overlap_of_the_atoms'_spins": 0.95, "shells_with_the_same_sign_of_a": "8 of 8", "same_strongest_shell": true, "mean_change_in_the_largest_principal_value_percent": 6}, "r²SCAN": {"overlap_of_the_atoms'_spins": 0.94, "shells_with_the_same_sign_of_a": "8 of 8", "same_strongest_shell": true, "mean_change_in_the_largest_principal_value_percent": 7}, "PBEsol": {"overlap_of_the_atoms'_spins": 0.88, "shells_with_the_same_sign_of_a": "8 of 8", "same_strongest_shell": true, "mean_change_in_the_largest_principal_value_percent": 14}}, "host_crystal": {"space_group": "F-43m", "primitive_cell_Å": ["2.7260 -2.7260 0.0000", "-2.7260 0.0000 -2.7260", "2.7260 2.7260 0.0000"], "supercell_matrix": [[-3, -6, -3], [-3, 0, 3], [-3, 0, -3]], "nearest_image_Å": 16.4}, "run_times": ["a rough start in PBEsol or PBEsol+U, an HSE06 relaxation, and the couplings in HSE06 and then in the three other methods, and in PBEsol on a mesh, in VASP (216 atoms): 19,023 s on 32 vCPUs (Intel Xeon)."]}